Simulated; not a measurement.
{"material": "amorphous SiO₂/largely crystalline HfO₂ with an oxide layer of 50% In and 50% La, at 10.9×10¹⁴ cations/cm²", "family": "thinner and thicker dipole layers between amorphous silica and largely crystalline hafnia", "design": {"dopant": "In", "codopant": "La", "share": 50, "cations": 12}, "added_cations_1e14_per_cm2": {"In": 5.44, "La": 5.44}, "method": "Learned potentials made this structure. NEP89 quenched the two films, and PET-MAD relaxed them, and then, with every mass set to 25 u, melted the middle of the stack at 5000 K, held it at 3200 K for 4.5 ps, cooled it to 1400 K in 9 ps and then to 100 K, and relaxed it. r²SCAN at 500 eV (PAW, Γ point, dipole correction) then relaxed it for up to 12 steps, towards 0.12 eV/Å. Atoms tagged 0 stayed where the potentials put them, and those tagged 2 moved as one body. The undoped stacks' and crystalline oxides' values were calculated beforehand in the DFT code, with the same PAW files. A threshold shift is the vacuum step of a blank, which is the same stack with a layer of HfO₂, less this stack's. The blank's layer has as many cations as this one. What HSE06 adds to the blank is taken from a blank with eight. No cell was tested for whether bonds still join the silica to the hafnia.", "check_against_measurements": "At this dose the method failed its check. With La, Al and Y, mean shifts from the blank were 0.37 V off, where predicting no shift gives 0.29, though the three came out in the measured order. From the stack with no layer, which wasn't the check's zero, they were 0.20 V off. The measured values were interpolated or scaled from other doses, and the other elements and quantities are unchecked at this one. No measured shift was compared for In. Measured with La alone, in other stacks: −55 mV for each 10¹⁴/cm² (Suarez-Segovia et al., IEEE Electron Device Letters), and −0.35 V from a cap of unknown dose (Sato et al., VLSI Symposium 2008).", "limits": "There is no silicon channel, gate metal or fixed charge, and the layer was put at the interface by hand. The potentials have no explicit long-range electrostatics. PET-MAD's energies favour large dipoles more than r²SCAN's do, so it probably exaggerates differences between layers. The slab's free faces can set its gap. The melt's height is fixed by an assumed volume for each oxide, which the added thickness mostly repeats.", "note": "This is one small glass. Its step scatters from glass to glass by 0.6 to 1.2 V, depending on the layer, so only the mean of many is a prediction. A state's shares are as the DFT code divides it among the atoms, and another division would give other shares.", "zero_of_the_shifts": "The blank only adds HfO₂ to HfO₂, which should shift nothing, yet its vacuum step lies 0.41 ± 0.05 V from that of the stack with no layer, for an unknown cause. So the zero of these shifts is unsure by about that much, and those from the blank were mostly more negative than the measured ones.", "threshold_shift_of_all_cells_V": {"mean": -0.712, "standard_error": 0.066, "cells": 126, "mean_from_the_stack_with_no_layer": -0.309}, "r2SCAN": {"vacuum_step_hafnia_less_silica_eV": -0.951, "slab_gap_eV": 2.946, "highest_filled_state_shares": {"O": 0.96, "Si": 0.0, "Hf": 0.04, "In": 0.0, "La": 0.0}, "lowest_empty_state_shares": {"O": 0.52, "Si": 0.01, "Hf": 0.08, "In": 0.37, "La": 0.02}, "threshold_shift_V": -1.031, "largest_force_left_eV_per_angstrom": 0.099, "dopants": {"In": {"effective_coordination_number": 4.83, "oxygen_bond_angstrom": 2.125, "share_of_its_oxygens_on_Si": 0.24, "share_of_its_oxygens_on_Hf": 0.68}, "La": {"effective_coordination_number": 5.75, "oxygen_bond_angstrom": 2.475, "share_of_its_oxygens_on_Si": 0.4, "share_of_its_oxygens_on_Hf": 0.57}}, "Si_O_Si_bridges": 40, "oxygens_on_one_Si": 16, "O_O_bonds": 0}, "structure_from_the_learned_potentials": {"cell_angstrom": [10.5, 10.5, 31.0], "elements": "O O O O Si O Si O O O O O Si O O Si Si Si O Si Si O O O Si O Si O O Si O O O Si O O O O O Si Si O O Si O O O O O Si Si O O O O O O Si Si O Si O O O Si Si O O Si O O Si O O Hf Hf O O O O O O O O O Hf Hf O Hf O Hf Hf Hf Hf O O Hf O Hf O O O O O O O O Hf Hf O Hf Hf Hf O O O Hf O O O O O O Hf O Hf O O O O O O Hf Hf O O O Hf O O O O Hf Hf O O O In O La La La O O In In In O O O La O O La O La O O O O O In In O", "tags": "101100001101111010111001000011101101111100010001011101000000111001010010112112121122211212111222212212111212222211222221211211111212212111122212111111111111111111111111111111", "positions_angstrom": [[3.704, 7.209, 11.189], [8.443, 6.073, 7.943], [7.754, 6.827, 13.739], [3.396, 6.316, 13.863], [9.724, 2.888, 8.424], [2.887, 0.908, 8.129], [4.263, 3.494, 7.097], [10.034, 6.24, 5.933], [0.801, 8.9, 10.32], [8.758, 0.497, 11.83], [4.219, 4.968, 6.43], [9.809, 6.431, 10.239], [3.456, 1.82, 9.348], [4.882, 5.218, 10.183], [7.145, 5.799, 18.434], [7.697, 0.242, 5.954], [2.792, 2.125, 12.16], [8.454, 5.959, 6.31], [5.857, 0.067, 12.235], [0.662, 5.666, 10.823], [6.338, 5.593, 10.807], [3.634, 6.554, 8.292], [2.22, 6.694, 6.127], [6.851, 2.148, 10.939], [1.938, 1.7, 7.042], [7.77, 4.581, 5.72], [6.352, 8.117, 6.214], [4.83, 7.526, 6.069], [7.564, 4.83, 10.03], [5.5, 1.344, 11.348], [6.472, 4.715, 14.92], [3.028, 2.708, 6.341], [8.909, 8.755, 9.088], [8.868, 5.472, 9.343], [8.655, 2.882, 7.237], [9.129, 1.858, 9.555], [4.464, 2.225, 12.316], [6.422, 4.997, 12.345], [2.433, 2.126, 10.578], [8.079, 1.14, 10.548], [7.491, 9.409, 8.597], [9.236, 10.458, 5.51], [0.541, 7.594, 8.028], [0.868, 8.332, 11.906], [6.641, 9.567, 5.482], [3.904, 3.24, 8.689], [10.012, 4.357, 9.059], [7.19, 10.285, 9.954], [6.643, 8.289, 7.796], [3.571, 6.168, 9.906], [7.322, 5.281, 13.66], [2.243, 8.65, 12.717], [7.672, 0.173, 7.588], [0.945, 6.692, 12.044], [0.144, 10.117, 7.795], [0.609, 8.67, 5.627], [5.844, 3.1, 6.926], [0.024, 8.908, 8.876], [0.727, 7.261, 6.428], [7.322, 1.73, 5.402], [0.635, 3.642, 16.682], [0.163, 4.306, 11.523], [2.067, 5.509, 10.018], [1.306, 0.767, 5.87], [0.179, 10.134, 6.165], [3.524, 7.593, 12.813], [0.671, 2.4, 7.843], [9.679, 4.391, 16.8], [3.73, 6.478, 6.694], [7.495, 7.1, 5.668], [4.682, 1.005, 9.996], [7.357, 3.101, 6.308], [6.893, 3.299, 20.168], [2.52, 0.904, 18.743], [7.412, 7.214, 25.17], [9.925, 0.134, 21.13], [10.203, 5.609, 21.93], [8.56, 1.964, 25.598], [10.288, 2.089, 13.8], [8.886, 3.716, 23.785], [7.302, 3.111, 17.57], [6.499, 8.411, 20.918], [3.309, 5.461, 25.595], [0.912, 3.712, 23.592], [0.873, 8.964, 25.55], [3.716, 9.833, 18.44], [0.257, 3.763, 21.258], [8.561, 8.962, 25.598], [5.494, 3.704, 21.377], [6.16, 3.716, 23.585], [9.251, 5.74, 18.532], [5.737, 4.406, 18.172], [0.516, 7.36, 20.794], [7.412, 3.714, 25.171], [3.315, 8.968, 25.594], [6.119, 8.966, 25.539], [4.751, 8.966, 24.065], [1.794, 3.946, 17.744], [10.003, 8.965, 24.076], [3.314, 1.965, 25.594], [5.398, 0.137, 19.461], [3.631, 3.714, 23.777], [10.078, 2.006, 21.955], [8.798, 7.102, 20.048], [9.684, 8.752, 22.009], [3.636, 7.215, 23.785], [4.778, 10.116, 16.779], [4.751, 1.966, 24.064], [7.415, 0.213, 25.171], [0.87, 1.966, 25.553], [10.003, 1.966, 24.077], [2.165, 3.713, 25.175], [5.968, 0.024, 21.344], [7.902, 0.301, 17.964], [8.884, 7.218, 23.78], [6.115, 5.465, 25.542], [2.165, 7.214, 25.176], [6.162, 7.213, 23.583], [0.914, 7.217, 23.591], [1.998, 3.324, 20.591], [3.635, 0.217, 23.778], [0.458, 2.026, 16.57], [6.606, 1.758, 15.226], [2.17, 0.214, 25.176], [4.471, 9.185, 21.968], [4.357, 7.422, 21.037], [4.41, 4.207, 19.722], [4.991, 1.843, 21.876], [9.547, 3.962, 19.637], [0.867, 5.469, 25.543], [4.526, 7.994, 19.098], [8.557, 5.467, 25.594], [4.748, 5.464, 24.067], [1.529, 1.435, 14.83], [6.119, 1.967, 25.538], [5.044, 5.643, 21.896], [7.938, 0.335, 20.919], [0.219, 3.938, 13.412], [10.146, 1.096, 19.393], [8.888, 0.214, 23.785], [0.913, 0.214, 23.596], [6.162, 0.214, 23.585], [2.94, 2.857, 18.905], [9.999, 5.468, 24.07], [6.648, 7.154, 10.771], [4.51, 5.261, 16.814], [0.537, 6.31, 19.14], [8.38, 2.133, 19.201], [0.605, 10.247, 15.191], [0.327, 10.035, 17.727], [4.007, 4.112, 14.811], [4.086, 7.49, 16.113], [2.456, 7.209, 21.046], [2.398, 8.864, 17.324], [7.951, 7.42, 21.88], [6.159, 1.178, 17.281], [7.949, 3.31, 15.625], [8.729, 4.38, 13.858], [2.237, 3.399, 12.994], [2.281, 0.84, 12.973], [7.465, 8.748, 12.096], [9.113, 7.612, 17.249], [4.677, 8.456, 13.604], [4.979, 0.241, 14.367], [6.223, 7.852, 16.465], [7.081, 8.444, 18.604], [3.405, 1.874, 15.256], [0.53, 9.252, 19.967], [10.02, 8.784, 12.636], [1.253, 4.081, 15.205], [4.689, 2.603, 17.763], [9.605, 0.029, 13.702], [8.037, 7.887, 15.522], [7.885, 9.608, 14.392]]}, "structure_after_r2SCAN": {"cell_angstrom": [10.5, 10.5, 31.0], "elements": "O O O O Si O Si O O O O O Si O O Si Si Si O Si Si O O O Si O Si O O Si O O O Si O O O O O Si Si O O Si O O O O O Si Si O O O O O O Si Si O Si O O O Si Si O O Si O O Si O O Hf Hf O O O O O O O O O Hf Hf O Hf O Hf Hf Hf Hf O O Hf O Hf O O O O O O O O Hf Hf O Hf Hf Hf O O O Hf O O O O O O Hf O Hf O O O O O O Hf Hf O O O Hf O O O O Hf Hf O O O In O La La La O O In In In O O O La O O La O La O O O O O In In O", "tags": "101100001101111010111001000011101101111100010001011101000000111001010010112112121122211212111222212212111212222211222221211211111212212111122212111111111111111111111111111111", "positions_angstrom": [[3.735, 7.343, 11.169], [8.443, 6.073, 7.943], [7.704, 7.051, 13.788], [3.378, 6.606, 13.89], [9.724, 2.888, 8.424], [2.887, 0.908, 8.129], [4.263, 3.494, 7.097], [10.034, 6.24, 5.933], [0.79, 8.951, 10.313], [8.668, 0.603, 11.82], [4.219, 4.968, 6.43], [9.874, 6.5, 10.166], [3.409, 1.842, 9.363], [4.927, 5.324, 10.19], [6.977, 6.368, 18.349], [7.697, 0.242, 5.954], [2.784, 2.317, 12.158], [8.454, 5.959, 6.31], [5.875, 0.364, 12.296], [0.699, 5.784, 10.833], [6.375, 5.741, 10.816], [3.634, 6.554, 8.292], [2.22, 6.694, 6.127], [6.824, 2.261, 10.78], [1.938, 1.7, 7.042], [7.77, 4.581, 5.72], [6.352, 8.117, 6.214], [4.83, 7.526, 6.069], [7.611, 4.936, 10.106], [5.468, 1.554, 11.324], [6.398, 4.994, 14.982], [3.028, 2.708, 6.341], [8.909, 8.769, 9.071], [8.906, 5.504, 9.345], [8.655, 2.882, 7.237], [9.145, 1.848, 9.537], [4.449, 2.501, 12.229], [6.393, 5.22, 12.378], [2.387, 2.222, 10.579], [8.031, 1.192, 10.496], [7.491, 9.409, 8.597], [9.236, 10.458, 5.51], [0.541, 7.594, 8.028], [0.83, 8.45, 11.916], [6.641, 9.567, 5.482], [3.904, 3.24, 8.689], [10.012, 4.357, 9.059], [7.163, 10.31, 9.938], [6.643, 8.289, 7.796], [3.61, 6.259, 9.921], [7.262, 5.504, 13.708], [2.228, 8.81, 12.656], [7.672, 0.173, 7.588], [0.9, 6.806, 12.074], [0.144, 10.117, 7.795], [0.609, 8.67, 5.627], [5.844, 3.1, 6.926], [0.024, 8.908, 8.876], [0.727, 7.261, 6.428], [7.322, 1.73, 5.402], [0.444, 4.044, 16.611], [0.165, 4.418, 11.476], [2.117, 5.599, 10.078], [1.306, 0.767, 5.87], [0.179, 10.134, 6.165], [3.547, 7.815, 12.772], [0.671, 2.4, 7.843], [9.492, 4.791, 16.807], [3.73, 6.478, 6.694], [7.495, 7.1, 5.668], [4.624, 1.041, 10.042], [7.357, 3.101, 6.308], [6.618, 4.086, 20.196], [2.287, 1.488, 18.733], [7.139, 7.966, 25.161], [9.727, 0.862, 21.118], [9.918, 6.352, 21.936], [8.286, 2.716, 25.588], [10.285, 2.282, 13.671], [8.613, 4.468, 23.776], [7.069, 3.581, 17.68], [6.304, 9.174, 20.934], [3.036, 6.212, 25.586], [0.639, 4.463, 23.583], [0.6, 9.716, 25.541], [3.44, 10.373, 18.466], [0.05, 4.496, 21.271], [8.288, 9.714, 25.589], [5.189, 4.423, 21.388], [5.887, 4.468, 23.576], [9.072, 6.358, 18.53], [5.557, 4.973, 18.212], [0.299, 8.059, 20.814], [7.139, 4.466, 25.162], [3.042, 9.72, 25.585], [5.846, 9.718, 25.53], [4.478, 9.718, 24.055], [1.555, 4.408, 17.707], [9.73, 9.717, 24.066], [3.041, 2.717, 25.584], [5.125, 0.861, 19.462], [3.358, 4.466, 23.768], [9.849, 2.744, 21.938], [8.552, 7.769, 19.981], [9.413, 9.49, 21.986], [3.362, 7.967, 23.776], [4.588, 10.58, 16.878], [4.478, 2.718, 24.055], [7.142, 0.965, 25.162], [0.597, 2.718, 25.543], [9.73, 2.717, 24.068], [1.892, 4.465, 25.165], [5.737, 0.752, 21.334], [7.685, 0.736, 18.016], [8.611, 7.969, 23.77], [5.842, 6.217, 25.533], [1.892, 7.966, 25.166], [5.888, 7.965, 23.574], [0.641, 7.969, 23.582], [1.762, 3.951, 20.591], [3.362, 0.969, 23.768], [0.274, 2.427, 16.461], [6.542, 2.092, 15.372], [1.896, 0.966, 25.167], [4.228, 9.94, 21.956], [4.141, 8.148, 21.086], [4.15, 4.842, 19.695], [4.729, 2.559, 21.87], [9.305, 4.605, 19.691], [0.594, 6.221, 25.534], [4.342, 8.594, 19.139], [8.284, 6.219, 25.585], [4.475, 6.216, 24.057], [1.517, 1.722, 14.768], [5.846, 2.719, 25.529], [4.768, 6.361, 21.895], [7.707, 1.178, 20.934], [0.114, 4.152, 13.37], [9.907, 1.76, 19.362], [8.614, 0.966, 23.776], [0.64, 0.965, 23.586], [5.889, 0.966, 23.576], [2.717, 3.426, 18.921], [9.726, 6.22, 24.061], [6.686, 7.299, 10.711], [4.357, 5.837, 16.813], [0.345, 6.884, 19.25], [8.127, 2.793, 19.348], [0.559, 10.565, 15.194], [0.044, 10.637, 17.705], [3.908, 4.448, 14.923], [3.838, 7.954, 16.115], [2.238, 7.983, 21.053], [2.153, 9.395, 17.378], [7.747, 8.094, 21.83], [5.9, 1.699, 17.434], [7.877, 3.631, 15.767], [8.644, 4.577, 13.871], [2.178, 3.552, 13.034], [2.342, 1.019, 13.005], [7.302, 8.925, 12.14], [8.96, 8.082, 17.234], [4.71, 8.721, 13.483], [5.11, 0.52, 14.457], [6.003, 8.415, 16.339], [6.827, 9.034, 18.539], [3.375, 2.168, 15.251], [0.299, 9.928, 19.969], [10.003, 8.936, 12.658], [1.097, 4.476, 15.153], [4.441, 3.237, 17.688], [9.594, 0.22, 13.661], [7.86, 8.196, 15.516], [7.81, 9.916, 14.377]]}, "run_times": ["melt and quench of 2 cells with the learned potential PET-MAD, 64 runs (174 atoms): 2,218 to 4,965 s each on 4 vCPUs (AMD EPYC, Intel Xeon).", "r²SCAN relaxation, 128 runs (174 atoms): 149 to 1,180 s each on 16 vCPUs (AMD EPYC, Intel Xeon).", "HSE06 single point, 4 runs (174 atoms): 470 to 795 s each on 16 vCPUs (AMD EPYC, Intel Xeon)."]}